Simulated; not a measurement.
{"formula": "Ho5NiSb2", "space_group": "Pnma", "property": "magnetic ground state among collinear orders", "method": {"name": "r²SCAN+rVV10", "program": "our DFT code", "known_error": "On metals of V to Ni other than oxides and halides in our tests, it told rightly whether a magnet has a net moment or is an antiferromagnet in 82 of 96, made strong magnets' net moments 14% too large on average, and gave moments to 13 of 22 that have no magnetic order. Its competing phases and elements may have used any of our builds. Put on one zero, their energies agreed within 0.13 meV per atom in nine of ten, but about one magnetic run in fifty ended in another state."}, "notes": ["The moments are spins alone, and a site's is that within a sphere whose radius is about 0.4 of its atom's shortest bond.", "A label such as Ho1 counts that element's sites, in the structure's order.", "The values with spin–orbit coupling rest on a further run, with no atom moved and the spins started along c. All the others leave it out. That run, and the one without it on the same k-points, are VASP's in r²SCAN, since our DFT code can't add it with our PAW files that hold 4f electrons in the core. VASP's hold them there too.", "The polarisation is averaged over about 0.1 eV.", "Moments that are too large can reverse the polarisation's sign, as they do in iron.", "Ho is calculated as trivalent, with its 4f electrons held in the core, so their moment and levels are left out. Its PAW file is pslibrary's, regenerated with an added f projector that was set by agreement with VASP.", "In our tests, without rVV10, r²SCAN made most magnetic metals' net moments too large, a few by over half. A weak moment can be several times too large, and even a large one may not be real.", "The ground state's values with spin–orbit coupling are our DFT code's without it, plus the changes that VASP finds in r²SCAN, since our DFT code can't add it with our PAW files that hold 4f electrons in the core."], "caution": "Some of these results are doubtful; see the notes after them.", "structure": {"cell": {"a": 11.991, "b": 8.673, "c": 7.839}, "sites": [["Ho", "4c", 0.0008, 0.25, 0.0454], ["Ho", "4c", 0.1935, 0.25, 0.6278], ["Ho", "4c", 0.2947, 0.25, 0.1592], ["Ho", "8d", 0.0663, 0.5386, 0.3204], ["Ni", "4c", 0.0116, 0.25, 0.4262], ["Sb", "8d", 0.1733, 0.0078, 0.9323]], "relaxed_in": "r²SCAN+rVV10", "starting_structure": "a calculated one from the Materials Project"}, "values": {"magnetic_order_without_4f_moments": "ferromagnetic", "kind_of_order_is_decided_in_this_method": false, "net_moment_without_4f_moments_μB_per_formula_unit": 0.98, "magnetisation_without_4f_moments_T": 0.056, "site_moments_without_4f_moments_μB": {"Ho1": 0.09, "Ho2": 0.05, "Ho4": 0.05, "Ni": 0.11}, "spin_polarisation_at_fermi_level_percent_without_4f_moments": 37, "with_spin_orbit": {"net_spin_moment_without_4f_moments_μB_per_formula_unit": 0.82}, "without_it_on_the_same_k_points": {"net_spin_moment_without_4f_moments_μB_per_formula_unit": 1.01}, "list_of_orders": [{"order": "parallel spins", "energy_meV_per_magnetic_atom": 0}, {"order": "no moments", "energy_meV_per_magnetic_atom": 24}]}, "ground_state": {"method": "r²SCAN+rVV10", "program": "our DFT code", "energy_above_hull_meV_per_atom": 0}, "notes_on_the_results": {"notes": ["A rougher run with slight opposed spins ended close enough in energy to parallel spins that those may not be the lowest, so the kind of order isn't decided.", "By their coarse meshes of k-points, the list's energies can be several meV off.", "DFT often gives a metal weak moments, outside its 4f shells, that the real one lacks, so this one's may not be real. In the real crystal, ordered 4f spins can induce such weak moments, and set their order.", "This is the lowest state found from six collinear starts. The list's distances and energies, per magnetic atom, are from rougher runs with fewer k-points, on the structure relaxed from parallel spins. With the two compared states relaxed and with the full k-points, the best other state lies 21 meV per magnetic atom higher. Most of the moment lies outside the spheres of the atoms that count as magnetic, so these energies aren't couplings between those atoms' spins. One rougher run, whose opposed spins are slight within the atomic spheres, ended 9.9 meV per magnetic atom above parallel spins, and isn't counted among the other states. So parallel spins may lead by less or not at all. The atoms that count as magnetic here are 1/5 of the Ho and all of the Ni."]}}